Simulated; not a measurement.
{"formula": "C12H24Br2FeN24O6", "space_group": "P-1", "property": "surface energy and band edges", "of": {"face": "(1 0 1)", "terminations": ["H, with H (out of HNBr) at 0.25 Å, C at 0.47 Å, CH at 0.58 Å, 2 N (out of HN2) at 0.70 Å, 3 N (out of 4 N) at 0.89 Å and N at 1.05 Å beneath it as cut", "N (out of 4 N), with H (out of HN2) at 0.13 Å, C at 0.45 Å, NBr (out of HNBr) at 0.65 Å and H at 1.11 Å beneath it as cut"]}, "method": {"name": "r²SCAN+rVV10 on a slab", "program": "dft"}, "notes": ["The cut isn't flat, but goes round some atoms.", "The slab's two sides differ, so its energy and stress are their means, and any pair of numbers is in the order of the terminations.", "The slab is bare and stoichiometric. A learned potential (PET-OMat) chose its cut."], "caution": "Some of these results are doubtful; see the notes after them.", "structure": {"cell": {"a": 7.188, "b": 8.122, "c": 12.306, "alpha": 77.65, "beta": 75.57, "gamma": 88.95}, "sites": [["Fe", "1a", 0, 0, 0], ["C", "2i", 0.0678, 0.9676, 0.6705], ["C", "2i", 0.1343, 0.1638, 0.7538], ["C", "2i", 0.2656, 0.2662, 0.01], ["C", "2i", 0.4689, 0.7864, 0.1089], ["C", "2i", 0.4751, 0.1516, 0.2816], ["C", "2i", 0.4868, 0.6215, 0.655], ["O", "2i", -0.0025, 0.5104, 0.1349], ["O", "2i", 0.0794, 0.4425, 0.3411], ["O", "2i", 0.1481, 0.7951, 0.9971], ["N", "2i", 0.0063, 0.0833, 0.2199], ["N", "2i", 0.0379, 0.0397, 0.8333], ["N", "2i", 0.1589, 0.1228, 0.6501], ["N", "2i", 0.2365, 0.1309, 0.9732], ["N", "2i", 0.2717, 0.2199, 0.5514], ["N", "2i", 0.2959, 0.1409, 0.4729], ["N", "2i", 0.3785, 0.6029, 0.7591], ["N", "2i", 0.4013, 0.7471, 0.7989], ["N", "2i", 0.4174, 0.2247, 0.3743], ["N", "2i", 0.4052, 0.0971, 0.8978], ["N", "2i", 0.4493, 0.54, 0.034], ["N", "2i", 0.4516, 0.322, 0.9598], ["H", "2i", 0.0307, 0.6034, 0.5951], ["H", "2i", 0.0405, 0.4864, 0.2067], ["H", "2i", 0.0645, 0.9009, 0.6039], ["H", "2i", 0.0866, 0.6849, 0.0428], ["H", "2i", 0.1405, 0.5188, 0.8378], ["H", "2i", 0.1329, 0.5332, 0.3668], ["H", "2i", 0.1904, 0.2791, 0.7652], ["H", "2i", 0.1624, 0.3278, 0.0668], ["H", "2i", 0.2356, 0.7806, 0.924], ["H", "2i", 0.3223, 0.7733, 0.1598], ["H", "2i", 0.4245, 0.0274, 0.2811], ["H", "2i", 0.5064, 0.5313, 0.6006], ["Br", "2i", 0.2617, 0.7338, 0.4312]], "relaxed_in": "r²SCAN+rVV10", "starting_structure": "a measured one from the Crystallography Open Database", "slab": {"atoms": 207, "thickness_A": 20.3, "surface_cell": {"a": 8.12, "b": 12.61, "gamma": 78.6}}}, "values": {"mean_surface_energy_J_per_m2": null, "ionisation_energy_eV": null, "electron_affinity_eV": null}, "ground_state": {"method": "r²SCAN+rVV10", "program": "dft", "energy_above_hull_meV_per_atom": 339, "magnetic_order": "none"}, "notes_on_the_results": {"notes": ["As cut, the slab seems to have an electric field inside, from a polar cut or from charge that passes between its sides, and it wasn't relaxed. Another termination of this face needn't have one. Such a field tilts a slab's levels, and makes its energy depend on its thickness. So its figures are unreliable, and none is given as a value.", "The cut breaks 1.0 Fe–N (1.94 Å) bonds per nm², besides 1.0 H···O (1.71 Å) hydrogen bonds, for the two new faces together.", "The remaining notes are on the crystal's structure and ground state.", "Its volume ends 6% smaller than in the measured structure from which it began. The calculation leaves out thermal and zero-point expansion.", "At its size, the gap in r²SCAN+rVV10 is typically 20 to 40% too narrow, by our tests, and can be under half the real one."], "on_the_method": {"known_error": "None applies, since it gives no value."}}, "run_times": {"this_property": ["The learned potential PET-OMat, first guess at the structure, which DFT may not use (69 atoms): 41 s on 4 vCPUs (AMD EPYC).", "The learned potential PET-OMat, screening and relaxations of candidate slabs, 6 runs: from 11 s (at most 128 atoms) to 17 min (at most 200 atoms, 7 faces) on 16 vCPUs, summing to 45 min.", "r²SCAN+rVV10 single point, 20 runs: from 29 s (69 atoms, 60 k-points) to 15 min (207 atoms, 32 k-points, cell with vacuum) on 16 vCPUs, summing to 70 min.", "r²SCAN+rVV10 relaxation in a fixed cell, 8 runs (cell with vacuum): from 2.5 min (138 atoms, 6 k-points, 12 steps) to 8.3 min (138 atoms, 8 k-points, 34 steps) on 16 vCPUs (Intel Xeon), summing to 32 min.", "r²SCAN+rVV10 single point with band energies, 5 runs: from 21 s (69 atoms, 36 k-points, bands at 1 k-point) to 6.9 min (207 atoms, 12 k-points, bands at 17 k-points, cell with vacuum) on 16 vCPUs (Intel Xeon), summing to 14 min.", "HSE06 single point with band energies (69 atoms, 18 k-points, bands at 1 k-point): 79 s on 32 vCPUs (Intel Xeon).", "HSE06 single point, 3 runs (138 atoms, 4 k-points, cell with vacuum): 5.4 to 5.9 min each on 16 vCPUs (Intel Xeon), summing to 17 min.", "Together these used 48 vCPU-hours.", "These runs were for 5 cuts of its faces together."]}}